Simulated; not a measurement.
{"formula": "NbFePt4", "space_group": "C2/m", "property": "Bader charges", "method": {"name": "r²SCAN, with Bader's analysis of the density", "program": "our DFT code", "known_error": "In our tests on over 100 crystals, our DFT code's and VASP's mean charges of an element differed by 0.01 e in the median, and by about 0.3 e at most, in perchlorates, where our DFT code's match a calculation with all the electrons."}, "notes": ["Sites are numbered by element in the order of the structure's list, and are given only where an element's atoms differ by 0.05 e or more.", "A Bader charge is not an oxidation state: in a salt it's usually smaller, and in an alloy it also counts how the atoms share the space.", "Our own script averages the atoms' charges, and gives any maximum of the density on a bond between two like atoms of a non-metal or metalloid to those atoms.", "Electrons between the atoms, as in an electride, count as an atom's unless the density has a maximum there.", "The values leave out spin–orbit coupling.", "The remaining notes are on the crystal's structure and ground state.", "r²SCAN puts the magnetic metals Cr, Fe and Co too low in energy beside many of their compounds, so one that has been made can seem unstable, most of all where that element is among its competing phases.", "r²SCAN can give a metal moments that are too large, or that the real one lacks, and can choose the wrong order."], "caution": "The crystal's structure or ground state is in some doubt; see the notes after the results.", "values": {"mean_charges_e": {"Nb": 1.61, "Fe": 0.77, "Pt": -0.59}, "charges_of_unlike_sites_e": {"Pt1": -0.64, "Pt2": -0.55}, "mean_basin_volumes_Å3": {"Nb": 11.8, "Fe": 10.4, "Pt": 17.2}}, "structure": {"cell": {"a": 4.769, "b": 8.467, "c": 4.769, "beta": 109.04}, "sites": [["Nb", "2a", 0, 0, 0], ["Fe", "2d", 0, 0.5, 0.5], ["Pt", "4g", 0, 0.3375, 0], ["Pt", "4h", 0, 0.1627, 0.5]], "relaxed_in": "r²SCAN", "starting_structure": "a calculated one from the Alexandria database"}, "ground_state": {"method": "r²SCAN", "program": "our DFT code", "energy_above_hull_meV_per_atom": 81, "magnetic_order": "ferromagnetic", "kind_of_order_is_decided_in_this_method": false}, "notes_on_the_results": {"notes": ["The remaining notes are on the crystal's structure and ground state.", "The magnetic order is undecided, since the lowest states are too close to rank with confidence."]}, "run_times": {"this_property": ["Our DFT code, r²SCAN single point with Bader charges (6 atoms, 1,280 k-points, spin-polarised): 92 s on 16 vCPUs (Intel Xeon)."]}}